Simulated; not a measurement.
{"step": "C2* → 2 C*", "face": "NiSi(111)", "about": "Part of a network of reactions for the thermal atomic layer deposition of NiSi on itself. The slab was cut from the crystal at rev-vdW-DF2's lattice (a = 5.156, b = 3.364, c = 5.600 Å), and is 8.2 Å thick, with its lowest 57% of atoms held and Ni and Si outermost. In rev-vdW-DF2 it had the lowest surface energy, by only 1 to 3%, of 39 endings of 9 low-index faces that aren't polar, each in its smallest cell, at chemical potentials midway between those of the film's equilibria with its two neighbouring solids. In rev-vdW-DF2's tests of this slab with Cl, CO and an adatom, a finer k-mesh than the energies' moved an energy of adsorption by up to 0.01 eV (0.8%), a wider cell (where the site was the same) by 0.009 eV (0.7%), and more held layers by 0.03 eV (2.3%), where the percentages are of those energies' mean size.", "method": "Plane-wave PAW DFT in our DFT code. rev-vdW-DF2 made the structures and vibrations, from starts that learned potentials proposed, and r²SCAN+rVV10, optB88-vdW and RPBE are single points on those structures. optB88-vdW is close kin to rev-vdW-DF2, so their agreement shows little, and RPBE has no dispersion, so it binds large fragments too weakly. A star marks what is adsorbed. Each fragment is alone in its cell on a clean face, where a film that grows is crowded and rough. Energies are electronic, with no zero-point energy unless they say so. The slab is Ni42Si48, with its lowest 51 atoms held, in a cell of 1.16 nm² by 22.5 Å, with a dipole correction. Its k-mesh is 2×2 shifted for structures and 3×3 shifted for energies, which are extrapolated from a Gaussian smearing of 0.2 eV. Each energy had a search for lower electronic states. rev-vdW-DF2's also tested for a magnet, and the other methods have spin only where it found one. Wavenumbers are with the slab held still, so by the reduced mass the stretch of a bond to one of its atoms is too low, by up to about half where that atom is much the lighter. Reactants and products are each at their lowest found, and apart, from runs that aren't among those timed here. Atoms count as bonded within 1.22 times the sum of their covalent radii plus 0.1 Å, and hollows of different stacking aren't told apart.", "search": "The learned potential PET-MAD began 18 scans and 40 guesses with the bonds half made, and refined the lowest, which it also tried at 24 other places. Another learned potential climbed from 32 copies of the lowest tops. DFT tried 1 of the lowest paths, and a lower one may exist. Moves between sites and conformers are taken to be faster than the step. One calculator jumped between all these structures, which is the likely cause of any warning on its trajectory's energy.", "known_errors": ["Against 15 barriers of small molecules on Ru, Rh, Ir and NiAl, derived from measurements (three are those of functionals that match molecular beams, one of them RPBE), the mean absolute error was 0.41 eV (46% of the mean size) in rev-vdW-DF2, 0.50 (55%) in r²SCAN+rVV10, 0.35 (39%) in optB88-vdW and 0.16 (18%) in RPBE. On average rev-vdW-DF2 put the 7 from the gas 0.56 eV (77%) too low, the 5 splittings on the surface 0.29 eV (31%) too low and the 3 recombinations 0.28 eV (22%) too high. In rev-vdW-DF2, 29 differences between them of over 0.2 eV (0.87 on average) were 58% off, and 86% had the right sign. So rev-vdW-DF2 missed our pass mark (0.2 eV and 25%, with differences under 50% off and 85% right in sign). RPBE met it. Trends between faces are barely tested. No measured case had a halogen, a precursor or a large ligand, or was on Mo or a silicide.", "No measured case had B, Si, P, a bare cluster or a C–C scission, and the error in an energy of formation grows with each atom.", "A random 162 steps were searched again on PET-MAD alone, about three times as hard and from another seed. In rev-vdW-DF2 its top was over 0.1 eV lower (about 14% of a typical barrier) in 24, and that much higher in 11. Only 10 of the lower ones were converged saddles that lead to the products, and those were at most 0.5 eV lower.", "As a test of the program alone, VASP made r²SCAN+rVV10 single points on the same structures for 1099 steps of smaller fragments without spin. Its barriers differed from our DFT code's by a mean 0.004 eV (0.6% of their mean size), and by at most 0.03."], "outcome": "The top is a saddle that was converged on DFT's forces, with a negative curvature along its mode. DFT relaxations from its two sides gave the structures before and after it. Those could stop at 0.05 eV/Å, so either may be a shelf and no true minimum.", "top_above_the_reactants_eV": {"rev-vdW-DF2": 1.96, "r²SCAN+rVV10": 2.13, "optB88-vdW": 1.92, "RPBE": 1.99, "range": "0.21 eV, 10% of their mean size (0.21 eV without RPBE)"}, "reaction_energy_eV": {"rev-vdW-DF2": 0.35, "r²SCAN+rVV10": 0.06, "optB88-vdW": 0.35, "RPBE": 0.31, "range": "0.29 eV, 108% of their mean size (0.29 eV without RPBE)", "signs": "agree"}, "rates": {"about": "By transition-state theory, at kT/h over the highest in free energy of the top and the two sides, with no tunnelling, diffusion or count of equivalent paths. Where two fragments meet, a constant is per site, and is to be multiplied by both coverages. The adsorbate's atoms vibrate harmonically on a rigid slab, with imaginary modes and those under 50 cm⁻¹ raised to that, which understates the entropy of what is loosely bound.", "°C": [200, 300, 400], "forward": {"rev-vdW-DF2_zero_point_change_to_the_top_eV": -0.06, "rev-vdW-DF2_prefactor_over_the_top_at_300_°C_per_s": "1.2e+13", "log10_rate_constant_per_s": {"rev-vdW-DF2": [-7.2, -3.6, -1.1], "r²SCAN+rVV10": [-9.0, -5.1, -2.3], "optB88-vdW": [-6.8, -3.3, -0.8], "RPBE": [-7.5, -3.8, -1.3], "range": [2.2, 1.8, 1.5], "range_without_RPBE": [2.2, 1.8, 1.5]}}, "backward": {"rev-vdW-DF2_zero_point_change_to_the_top_eV": -0.04, "rev-vdW-DF2_prefactor_over_the_top_at_300_°C_per_s": "1.2e+13", "log10_rate_constant_per_s": {"rev-vdW-DF2": [-3.7, -0.7, 1.4], "r²SCAN+rVV10": [-8.6, -4.7, -2.0], "optB88-vdW": [-3.2, -0.3, 1.7], "RPBE": [-4.3, -1.2, 0.9], "range": [5.4, 4.4, 3.7], "range_without_RPBE": [5.4, 4.4, 3.7]}}}, "in_rev-vdW-DF2": {"apart": {"C2*": "C to 1 Ni and 2 Si (×2)", "C*": "C to 1 Ni and 3 Si"}, "along_the_path": {"before": {"eV_against_the_top_on_the_structures_mesh": -1.97, "parting_C1–C2_Å": 1.42, "bonded": "C to 1 Ni and 2 Si (×2)"}, "top": {"eV_against_the_top_on_the_structures_mesh": 0.0, "parting_C1–C2_Å": 2.45, "bonded": "C to 2 Ni and 2 Si; C to 1 Ni and 2 Si"}, "after": {"eV_against_the_top_on_the_structures_mesh": -1.26, "parting_C1–C2_Å": 3.24, "bonded": "C to 1 Ni and 3 Si; C to 3 Si"}}, "at_the_top": {"bonds_to_the_slab_Å": {"C1–Si(s)": [1.83, 1.86], "C1–Ni(s)": [1.98, 2.07], "C2–Si(s)": [1.79, 1.8], "C2–Ni(s)": [2.15]}, "bader_charge_e": -3.46, "bader_charges_e": {"C1": -1.69, "C2": -1.77}, "work_function_eV": {"clean": 4.92, "with_it": 5.0}, "d_band_centre_of_the_bonded_atoms_when_clean_eV": -2.2, "largest_move_of_a_slab_atom_Å": 0.33, "wavenumbers_cm-1": "64i 315 405 459 767 849", "structure_Å": "C1 0.00 0.00 -0.12; C2 0.17 2.40 0.36; Ni(s) 0.40 -1.26 -1.72; Ni(s) 0.74 1.32 -1.41; Si(s) -1.51 -1.09 -0.17; Si(s) 1.75 -0.30 0.31; Si(s) -1.38 2.35 -0.54; Si(s) 1.80 3.02 -0.09"}}, "doubts": ["Some of these results are doubtful; see the notes after them."], "notes_on_the_results": {"doubts": ["C* moves distant atoms of the slab by up to 0.46 Å, so its energy may include a change of the face itself."]}, "run_times": ["a search for a fragment's poses with the learned potential PET-MAD (92 atoms): 171 s on 16 vCPUs (AMD EPYC).", "a search for a step's saddles with the learned potential PET-MAD (92 atoms): 1,234 s on 16 vCPUs (AMD EPYC).", "rev-vdW-DF2 search for a saddle and its ends in our DFT code, with the learned potential PET-MAD choosing the steps (92 atoms): 475 s on 16 vCPUs (AMD EPYC).", "rev-vdW-DF2 relaxation of a slab in our DFT code (90 atoms): 40 s on 16 vCPUs (AMD EPYC).", "rev-vdW-DF2 single point on a slab in our DFT code, with a search for lower electronic states, 3 runs (90 to 92 atoms): 17 to 358 s each on 16 vCPUs (AMD EPYC).", "r²SCAN+rVV10 single point on a slab in our DFT code, with a search for lower electronic states, 2 runs (90 to 92 atoms): 106 to 241 s each on 16 vCPUs (AMD EPYC).", "optB88-vdW single point on a slab in our DFT code, with a search for lower electronic states, 2 runs (90 to 92 atoms): 37 to 67 s each on 16 vCPUs (AMD EPYC).", "RPBE single point on a slab in our DFT code, with a search for lower electronic states, 2 runs (90 to 92 atoms): 27 to 45 s each on 16 vCPUs (AMD EPYC).", "searches for saddles and their ends with a learned potential, and not DFT (92 atoms): 19 s on one shared H100.", "rev-vdW-DF2 force constants of an adsorbate by finite differences in our DFT code (92 atoms): 216 s on 16 vCPUs (AMD EPYC)."]}